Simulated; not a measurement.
{"formula": "Mg2Pd5As", "space_group": "Pbam", "property": "orbital make-up of the electronic states", "method": {"name": "r²SCAN, with Löwdin's projections of the states", "program": "our DFT code", "known_error": "In our tests on 61 crystals, our DFT code and VASP agreed within 0.05 eV on a centre and 1 point on a share nine times in ten, but another choice of orbitals often changes a share by 10 to 60% of itself, and typically moves a centre by 0.1 eV, or by 0.3 for an early metal's d and 0.7 for a metal's p."}, "notes": ["Our DFT code projects the states on free atoms' orbitals, made orthogonal by Löwdin's method, and our own script averages over energy, so counts and shares are approximate.", "A shell's centre is the mean energy of the middle 80% of its filled states, over all its element's atoms, and its marks are the means around their 10% and 90% points. Its count includes its share of the bonds, so a formally empty shell has one too.", "Energies are from the Fermi level, and states are counted down to −12 eV, or −17 for As 4s and As 4p. A shell may have gaps between its marks, so its centre is a mean and needn't be a level. Weight in a distant band can pull a mark far out, and the centre too.", "Densities of states are of both spins, and are converged to about 5%, except beside narrow peaks and in dips. Those at the Fermi level are averaged over about 0.1 eV, so beside a steep edge they take in its tail.", "The rest of the states lies in shells that aren't named, such as most elements' outer s, or in no orbital, as between the atoms. Most metals' empty p shells aren't projected on, so their neighbours' counts and shares take in part of that weight."], "structure": {"cell": {"a": 5.495, "b": 10.674, "c": 4.129}, "sites": [["Mg", "4g", 0.1683, 0.1441, 0], ["Pd", "2b", 0, 0, 0.5], ["Pd", "4g", 0.1871, 0.3958, 0], ["Pd", "4h", 0.0731, 0.7382, 0.5], ["As", "2d", 0, 0.5, 0.5]], "relaxed_in": "r²SCAN", "starting_structure": "a calculated one from the Alexandria database"}, "values": {"filled_shells": {"Pd 4d": {"electrons_per_atom": 9.4, "centre_eV": -3.29, "lower_mark_eV": -5.1, "upper_mark_eV": -1.7}, "As 4s": {"electrons_per_atom": 1.7, "centre_eV": -12.12, "lower_mark_eV": -12.9, "upper_mark_eV": -4.1}, "As 4p": {"electrons_per_atom": 3.7, "centre_eV": -4.88, "lower_mark_eV": -6.8, "upper_mark_eV": -1.0}}, "states_at_the_fermi_level_per_eV_per_atom": 0.38, "mean_states_per_eV_per_atom_in_ranges_from_the_fermi_level": {"−1.5 to 0 eV": 0.4, "−0.3 to 0 eV": 0.31, "0 to 0.3 eV": 0.37, "0 to 1.5 eV": 0.34}, "shares_at_the_fermi_level_percent": {"Pd 4d": 49, "As 4p": 16, "As 4s": 4, "the rest": 31}, "states_at_the_fermi_level_per_eV_per_atom_of_its_element": {"Pd 4d": 0.3, "As 4s": 0.13, "As 4p": 0.49}}, "ground_state": {"method": "r²SCAN", "program": "our DFT code", "energy_above_hull_meV_per_atom": 0, "magnetic_order": "none"}, "notes_on_the_results": {"notes": ["Within 1.5 eV of the Fermi level the density of states, per eV and atom and averaged over about 0.1 eV, is highest (0.89) at the lower end of that range. Within 1.5 eV of the Fermi level it is lowest (0.19) at −0.65 eV."]}, "run_times": {"this_property": ["Our DFT code, r²SCAN single point with density of states (16 atoms, 252 k-points, 1,152-point k-mesh for the density of states): 42 s on 16 vCPUs (AMD EPYC)."]}}